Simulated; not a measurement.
{"formula": "HfZrCoNi", "space_group": "F-43m", "property": "relaxed structure and formation energy", "method": {"name": "r²SCAN", "program": "dft", "known_error": "On magnetic metals in our tests, it missed measured formation enthalpies by 0.08 eV per atom and volumes by 2% on average. Its competing phases and elements may have used any of our builds. Put on one zero, their energies agreed within 0.13 meV per atom in nine of ten, but about one magnetic run in fifty ended in another state."}, "notes": ["A learned potential took the relaxation's first steps, and DFT finished it. No distortion of lower symmetry was looked for, except any that an order of spins or orbitals brings, so the crystal may be unstable against one.", "The values with spin–orbit coupling rest on a further run, with no atom moved and the spins started along c. All the others leave it out.", "The hull is built from a list of measured and predicted phases of these elements, in the same method. Most of those were relaxed by a learned potential and then loosely by DFT, which in a few left the potential's cell as it was.", "In our tests the cohesive energies of 22 transition metals missed by 0.4 eV per atom on average, and a compound carries its elements' errors in proportion.", "The states at the Fermi level are averaged over about 0.1 eV.", "Our list of phases has no other structure of this formula, so none was compared.", "r²SCAN puts the magnetic metals Cr, Fe and Co too low in energy beside many of their compounds, so one that has been made can seem unstable, most of all where that element is among its competing phases. In our tests, the formation energies of CoSb, Co₂P, Zr₂Co, HfCo₂, FeGe, FeSi and Cr₃Si lay about 0.1 to 0.2 eV per atom above measured ones, but those of Pt's alloys with Cr or Fe (CrPt₃, FePt, FePt₃ and Fe₃Pt) lay about as far below.", "r²SCAN can give a metal moments that are too large, or that the real one lacks, and can choose the wrong order."], "values": {"formation_energy_eV_per_atom": -0.334, "energy_above_hull_meV_per_atom": 100, "cohesive_energy_eV_per_atom": 5.69, "band_gap_eV": 0.0, "states_at_fermi_level_per_eV_per_atom": 0.77, "unenhanced_sommerfeld_coefficient_mJ_per_K2_per_mol_of_atoms": 1.82, "density_g_per_cm3": 9.97, "volume_Å3_per_atom": 16.13, "magnetic_order": "ferrimagnetic", "kind_of_order_is_decided_in_this_method": true, "net_moment_μB_per_formula_unit": 0.28, "formation_energy_with_spin_orbit_eV_per_atom": -0.34, "band_gap_with_spin_orbit_eV": 0.0, "states_at_fermi_level_with_spin_orbit_per_eV_per_atom": 0.75, "dimensions_of_bonding": 3, "is_polar": false, "nearest_neighbours_Å": {"Hf–Co": 2.76, "Zr–Co": 2.76, "Zr–Ni": 2.76}, "neighbours": {"Hf": "4 Co at 2.76 Å, 4 Ni at 2.76 Å and 6 Zr at 3.18 Å", "Zr": "4 Co at 2.76 Å, 4 Ni at 2.76 Å and 6 Hf at 3.18 Å", "Co": "4 Hf at 2.76 Å, 4 Zr at 2.76 Å and 6 Ni at 3.18 Å", "Ni": "4 Zr at 2.76 Å, 4 Hf at 2.76 Å and 6 Co at 3.18 Å"}, "lowest_mixture_of_other_formulas": [{"formula": "HfCo", "space_group": "Pm-3m", "share_of_atoms": 0.5, "formation_energy_eV_per_atom": -0.412, "structure_is_from": "the Materials Project"}, {"formula": "ZrNi", "space_group": "Cmcm", "share_of_atoms": 0.5, "formation_energy_eV_per_atom": -0.456, "structure_is_from": "the Materials Project"}], "energy_above_that_mixture_meV_per_atom": 100}, "structure": {"cell": {"a": 6.367}, "sites": [["Hf", "4a", 0, 0, 0], ["Zr", "4b", 0.5, 0.5, 0.5], ["Co", "4c", 0.25, 0.25, 0.25], ["Ni", "4d", 0.75, 0.75, 0.75]], "relaxed_in": "r²SCAN", "before_relaxation": {"source": "a calculated one from the Alexandria database", "space_group": "F-43m", "cell": {"a": 6.361}, "sites": [["Hf", "4a", 0, 0, 0], ["Zr", "4b", 0.5, 0.5, 0.5], ["Co", "4c", 0.25, 0.25, 0.25], ["Ni", "4d", 0.75, 0.75, 0.75]]}}, "notes_on_the_results": {"notes": ["The formation energy is relative to hcp Hf, ω-Zr (lower in r²SCAN than its usual form), ferromagnetic fcc Co (lower in r²SCAN than its usual form) and ferromagnetic fcc Ni."]}, "run_times": {"relaxation_and_ground_state": ["The learned potential PET-OMat, first guess at the structure, which DFT may not use (4 atoms): 7 s on 4 vCPUs (Intel Xeon).", "r²SCAN single point, 2 runs (4 atoms, spin-polarised): 18 s (9×9×9 k-mesh, light settings) and 56 s (5×5×5 k-mesh) on 4 vCPUs (Intel Xeon).", "r²SCAN relaxation (4 atoms, 9×9×9 k-mesh, spin-polarised, 4 steps): 20 s on 4 vCPUs (Intel Xeon).", "r²SCAN relaxation, 5 runs (spin-polarised): from 14 s (4 atoms, 16×16×16 k-mesh, 3 steps) to 38 s (8 atoms, 256 k-points, 5 steps) on 16 vCPUs, summing to 1.8 min.", "r²SCAN single point, 6 runs (light settings): from 5 s (4 atoms, 9×9×9 k-mesh) to 39 s (8 atoms, 432 k-points, spin-polarised) on 4 vCPUs, summing to 1.9 min.", "r²SCAN single point, 4 runs (spin-polarised): from 23 s (16 atoms, 216 k-points, light settings) to 2.5 min (16 atoms, 1,024 k-points) on 16 vCPUs, summing to 4.1 min.", "r²SCAN single point with band energies (4 atoms, 16×16×16 k-mesh, bands at 132 k-points, spin-polarised): 23 s on 4 vCPUs (AMD EPYC).", "r²SCAN single point with density of states (4 atoms, 13×13×13 k-mesh, spin-polarised): 14 s on 4 vCPUs (AMD EPYC).", "r²SCAN+SOC single point with density of states (4 atoms, 13×13×13 k-mesh): 62 s on 16 vCPUs (Intel Xeon).", "Together these used 2.1 vCPU-hours."]}}